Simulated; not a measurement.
{"property": "formation energy and charge levels of a defect in a 2D semiconductor or insulator", "host": "monolayer ZrS₂ (1T)", "formula": "ZrS2", "defect": "Ti on a site of S", "symbol": "Ti_S", "series": ["Atoms on a site of S, in monolayer ZrS₂, with what is put in changing", "Monolayers with Ti on the site of an anion, with the host changing"], "method": "Plane-wave PAW DFT in our DFT code, on a free-standing monolayer that repeats only in its plane, with no symmetry and no vibrations. r²SCAN+rVV10 made 94 rough relaxations in a cell of 36 sites at one k-point, from different sites, remade bonds, random moves and net spins, and from the lowest neutral shapes among 120 relaxations in a learned potential. The search had no starts from the learned potential PET-MAD. In 3,051 other cases its starts gave a neutral form over 0.1 eV (4% of a typical gap) below the other first starts' in 1.0%, and such a form of another defect in 2.4%. That test covered only neutral states. r²SCAN+rVV10 relaxed the lowest few at each charge in the main cell of 108 sites at Γ, and HSE06, which has no dispersion here, relaxed the lowest few of those, and each charge's shape at the next. r²SCAN+rVV10 also tried HSE06's lowest. rev-vdW-DF2 relaxed only r²SCAN+rVV10's lowest, or failing that HSE06's. Each of these three functionals has its own lattice, which is held. Forces were brought under 0.025 eV/Å. The charges from −2 to +2 were tried. The screened hybrid is a single point on HSE06's structure. It is r²SCAN with a share of exact exchange that follows the sheet's calculated screening, from 9% at short range to 100% at long range. Spin–orbit coupling is only in the values that name it, which are single points with any moment along the normal. Each listed charge's lowest state in the main cell was tested by our DFT code's search for lower electronic states. A charged cell is corrected to a lone defect by our own form of the dielectric-slab correction (after Komsa and others, Phys. Rev. X 4, 031044), with r²SCAN+rVV10's static polarisabilities and the far atoms' potentials.", "lab_check_and_known_error": "This kind missed its lab check for levels, sites and ionisation energies, and passed it for the type of doping. The levels were measured by tunnelling in Mo and W dichalcogenides on substrates, while these sheets are free, and are themselves uncertain by 0.1 to 0.35 eV. With spin–orbit shifts added, HSE06's one-electron levels missed 21 measured depths by 0.30 eV on average (14% of the gap, against a mark of 10%), mostly by being shallower, and ordered 87% of clearly different pairs rightly. Its charge transition levels missed 12 by 0.29 eV (15%), the screened hybrid's by 0.27 (14%), and both ordered only 55% rightly. HSE06 had the measured type of doping in 24 of 26 cases, and the site, shape or spin in 10 of 14, some of them measured on thicker crystals, and two hosts' ionisation energies missed by 3% on average. Before doubtful measurements were set aside those were 25 of 29, 10 of 15 and, for three hosts, 6%. No formation energy was checked against a measurement. In r²SCAN+rVV10, and mostly in Mo and W dichalcogenides, a cell about twice as large moved formation energies and levels by 0.02 eV on average (under 1% of the mean energy or gap), though a shallow carrier's can move by 0.2. In that functional VASP repeated 49 formation energies to 0.02 eV on average (0.7% of their mean size), and 99 levels to under 0.01 eV (0.3% of the gap). In 59 cases from across this kind, a search with three times the starts found an HSE06 state that was over 0.1 eV lower (4% of a typical gap) at 10 of 195 charges, by up to 0.85 eV, though at none in a Mo or W dichalcogenide.", "definitions": "A defect counts as named while its guests stay near their sites and no other atom leaves its own by most of a bond. Other defects of the same atoms, such as swaps, weren't searched in full. Charge transition levels are thermodynamic, between the lowest shapes and spins found at each charge, and include the weakly screened energy of charging a sheet in vacuum. Of the band gaps, only the screened hybrid's and G₀W₀'s have that energy too, so a level just beyond another method's edge (a negative depth) can be inside a free sheet's gap. The screened hybrid's depths can be a few tenths of an eV too large, as its gap is mostly wider than G₀W₀'s and lacks spin–orbit coupling. A substrate or a dielectric would narrow the gap, and make donors and acceptors shallower. A carrier spreads over the cell if its mean weight on the outer half of the atoms is over 60% of that on all. A charge that is only such a carrier isn't counted, and a method that doesn't hold a charge has no value for its levels. A defect that is positive at mid-gap acts as a donor, and one that is negative as an acceptor, while a neutral one may still be a deep trap. There two charges are given where a level lies within 0.1 eV, and a neutral defect's spread carrier counts as given up. The screening length is 2π times the in-plane polarisability. One-electron levels are Kohn–Sham eigenvalues above that method's valence band, aligned by the far atoms with no charge correction. They're among the ten bands on either side of the last filled one, less those that spread over the cell. Without spin or spin–orbit coupling each holds two electrons. HSE06's solid reservoirs have r²SCAN+rVV10's cells, which are scaled to its own minimum unless they hold layers, chains or molecules. In a limit that is rich in one of the host's elements, the monolayer sets the other's, and no further compound is considered. A method in which the monolayer is unstable against its elements has no such limits. Heights count from the bent sheet, and nearest atoms are in Å from the defect's middle, with z along the normal. Moments are Hirshfeld's. A small v is a vacancy.", "notes": ["In HSE06 and r²SCAN+rVV10 neutral Ti_S is metastable, since the same atoms are lower as another defect, which is described at the end. No barrier between them was calculated, and no other neutral value is of that form.", "Ti_S(+1) has another spin within 0.05 eV in HSE06, so its spin is undecided.", "Ti_S(-2) has opposed moments in HSE06, which favours them, so it may be a broken-symmetry stand-in for the true spin state.", "At the charge -1 the atoms ended as another defect than HSE06's, or didn't settle, in rev-vdW-DF2, so those values are left out.", "The charge +3 wasn't tried, and may be stable too.", "In the screened hybrid the charge -2 is stable over less than 0.15 eV, which is within the method's error."], "host_values": {"lattice_constants_Å": {"HSE06": [3.678], "r²SCAN+rVV10": [3.678], "rev-vdW-DF2": [3.664]}, "bonds_in_HSE06_Å": {"Zr–S": [2.56]}, "band_gap_eV": {"HSE06": 2.05, "screened hybrid": 2.86, "r²SCAN+rVV10": 1.54, "rev-vdW-DF2": 1.14, "r²SCAN+rVV10 with spin–orbit coupling": 1.49, "G₀W₀ from r²SCAN, on HSE06's structure": 2.77}, "valence_band_from_the_vacuum_eV": {"HSE06": -7.11, "screened hybrid": -7.51, "r²SCAN+rVV10": -6.8, "rev-vdW-DF2": -6.59, "r²SCAN+rVV10 with spin–orbit coupling": -6.76}, "static_screening_length_in_r²SCAN+rVV10_Å": 122.3, "carriers_trapped_by_the_perfect_sheet": {"about": "In the same cells and methods, the sheet with no defect was searched for a pair of holes or of electrons that traps itself, from joined atoms and broken bonds, and in HSE06 for a single carrier, from a few distortions. A positive depth means that they are lower trapped than in the band, and a negative one that the state is metastable. No barrier to trapping was calculated, and none of this was checked against a measurement.", "states": [{"carriers": "two holes", "structure_in_HSE06": "Of the host's atoms, these have drawn together: S–S from 3.68 to 2.08 Å. Of the host's atoms, these have drawn apart: S–Zr from 2.56 to 3.67 Å (×2). The sheet bends by 0.3 Å across the cell.", "transition": "(+2/0)", "above_the_valence_band_eV": {"HSE06": -0.04, "screened hybrid": 0.24, "r²SCAN+rVV10": -0.44}}]}, "formation_energy_eV_per_formula_unit": {"HSE06": -5.29, "r²SCAN+rVV10": -5.19, "rev-vdW-DF2": -4.7}}, "formation_energy_when_neutral_eV": {"caution": "Some of these results are doubtful; see the notes after them.", "from hcp Ti and α-S": {"HSE06": 4.09, "r²SCAN+rVV10": 4.26, "rev-vdW-DF2": 3.97}, "on the two limits": "They are lower bounds, since a guest's own compounds with the host's elements may form first, which can raise them by several eV.", "Zr-rich, with Ti from hcp Ti": {"HSE06": 1.45, "r²SCAN+rVV10": 1.66, "rev-vdW-DF2": 1.62}, "S-rich, with Ti from hcp Ti": {"HSE06": 4.09, "r²SCAN+rVV10": 4.26, "rev-vdW-DF2": 3.97}, "notes_on_the_results": {"caution": ["At the charge 0 the same atoms were 1.1 eV lower as another defect, in HSE06, which isn't counted."]}}, "charge_with_the_Fermi_level_at_mid_gap": {"HSE06": "+2", "screened hybrid": "+2", "r²SCAN+rVV10": "+2 or +1"}, "charges_stable_within_the_gap": {"HSE06": [2, 1, 0], "screened hybrid": [2, 1, 0, -1, -2]}, "charge_transition_levels": [{"transition": "(+2/+1)", "caution": "Some of these results are doubtful; see the notes after them.", "from_the_vacuum_eV": {"HSE06": -5.73, "screened hybrid": -5.87, "r²SCAN+rVV10": -5.96, "rev-vdW-DF2": -6.08, "r²SCAN+rVV10 with spin–orbit coupling": -5.96}, "above_the_valence_band_eV": {"HSE06": 1.38, "screened hybrid": 1.64, "r²SCAN+rVV10": 0.84, "rev-vdW-DF2": 0.51, "r²SCAN+rVV10 with spin–orbit coupling": 0.8}, "below_the_conduction_band_eV": {"HSE06": 0.68, "screened hybrid": 1.22, "r²SCAN+rVV10": 0.7, "rev-vdW-DF2": 0.63, "r²SCAN+rVV10 with spin–orbit coupling": 0.7}, "notes_on_the_results": {"caution": ["At the charge +2 the same atoms were 1.0 eV lower as another defect, in r²SCAN+rVV10's rough search, which isn't counted."]}}, {"transition": "(+1/0)", "caution": "Some of these results are doubtful; see the notes after them.", "from_the_vacuum_eV": {"HSE06": -5.34, "screened hybrid": -5.37, "r²SCAN+rVV10": -5.47, "rev-vdW-DF2": -5.7, "r²SCAN+rVV10 with spin–orbit coupling": -5.47}, "above_the_valence_band_eV": {"HSE06": 1.76, "screened hybrid": 2.14, "r²SCAN+rVV10": 1.33, "rev-vdW-DF2": 0.9, "r²SCAN+rVV10 with spin–orbit coupling": 1.29}, "below_the_conduction_band_eV": {"HSE06": 0.29, "screened hybrid": 0.72, "r²SCAN+rVV10": 0.21, "rev-vdW-DF2": 0.24, "r²SCAN+rVV10 with spin–orbit coupling": 0.21}, "notes_on_the_results": {"caution": ["At the charge 0 the same atoms were 1.1 eV lower as another defect, in HSE06, which isn't counted."]}}, {"transition": "(0/-1)", "caution": "Some of these results are doubtful; see the notes after them.", "from_the_vacuum_eV": {"HSE06": -4.96, "screened hybrid": -4.98}, "above_the_valence_band_eV": {"HSE06": 2.15, "screened hybrid": 2.53}, "below_the_conduction_band_eV": {"HSE06": -0.1, "screened hybrid": 0.33}, "notes_on_the_results": {"caution": ["At the charge 0 the same atoms were 1.1 eV lower as another defect, in HSE06, which isn't counted."]}}, {"transition": "(-1/-2)", "from_the_vacuum_eV": {"HSE06": -4.64, "screened hybrid": -4.66}, "above_the_valence_band_eV": {"HSE06": 2.47, "screened hybrid": 2.85}, "below_the_conduction_band_eV": {"HSE06": -0.41, "screened hybrid": 0.01}}], "agreement_of_the_methods": "HSE06, r²SCAN+rVV10 and rev-vdW-DF2 agree on the sign of the formation energy from the elements, and span 0.29 eV, or 7% of the largest. HSE06, screened hybrid and r²SCAN+rVV10 agree on its charge at mid-gap, though a level lies close to there. From the vacuum, the 4 functionals' (+2/+1) levels span 0.35 eV, or 17% of HSE06's gap. From the vacuum, the 4 functionals' (+1/0) levels span 0.36 eV, or 18% of HSE06's gap. From the vacuum, the 2 functionals' (0/-1) levels span 0.02 eV, or 1% of HSE06's gap. From the vacuum, the 2 functionals' (-1/-2) levels span 0.02 eV, or 1% of HSE06's gap.", "states": [{"charge": 2, "method": "HSE06", "net_spin_μB": 2, "structure": "One Ti lies 0.75 Å beyond the sheet's outer plane of atoms, bridging two atoms, with 2 S at 2.43 Å and 3 Zr at 3.18 (×2) and 3.61 Å. A site of S is empty, and around it Zr–Zr is 3.79 and 3.92 (×2) Å, against 3.68 Å in the perfect sheet. The sheet bends by 0.4 Å across the cell.", "largest_moments_μB": ["Ti 1.75", "Zr 0.06", "Zr 0.06"], "Bader_charges_e": ["Ti +0.95"], "one_electron_levels_in_the_gap_eV": {"HSE06": ["0.24: up, filled, 76% on Ti, 21% on S", "0.31: up, filled, 61% on Ti, 27% on S, 12% on Zr", "0.72: up, filled, 37% on Zr, 35% on Ti, 28% on S", "1.07: down, filled, 46% on Zr, 28% on S, 26% on Ti"], "r²SCAN+rVV10 with spin–orbit coupling": ["0.48 (×2): filled", "0.74: filled", "0.82: filled"]}, "charge_correction_eV": 2.0, "nearest_atoms": ["Ti 0.66 -0.38 1.82", "S 1.12 -2.65 1.07", "S 2.85 0.35 1.08", "Zr -2.69 1.56 -0.47", "Zr 1.22 1.48 -0.69", "Zr -0.67 -1.80 -0.69", "S 1.11 3.34 1.08", "S -2.33 -2.63 1.08", "S -4.18 0.40 1.19", "S -2.44 3.42 1.19", "Zr 3.08 -1.78 -0.47", "S 1.25 -0.72 -1.97", "S -0.74 2.53 -1.79", "S -2.56 -0.62 -1.79"]}, {"charge": 1, "method": "HSE06", "net_spin_μB": 3, "structure": "One Ti lies 0.60 Å beyond the sheet's outer plane of atoms, bridging two atoms, with 2 S at 2.43 Å and 3 Zr at 3.05 (×2) and 3.39 Å. A site of S is empty, and around it Zr–Zr is 3.72 and 3.83 (×2) Å, against 3.68 Å in the perfect sheet. The sheet bends by 0.4 Å across the cell.", "largest_moments_μB": ["Ti 1.93", "Zr 0.16", "Zr 0.14", "Zr 0.14", "S 0.07", "S 0.07", "Zr 0.06"], "Bader_charges_e": ["Ti +0.81"], "one_electron_levels_in_the_gap_eV": {"HSE06": ["0.42: up, filled, 47% on Ti, 29% on S, 24% on Zr", "0.64: up, filled, 57% on Ti, 23% on S, 21% on Zr", "0.94: up, filled, 52% on Ti, 26% on Zr, 23% on S", "1.26: up, filled, 41% on Ti, 32% on S, 27% on Zr", "1.13: down, filled, 48% on Zr, 27% on S, 24% on Ti"], "r²SCAN+rVV10 with spin–orbit coupling": ["0.40: filled", "0.60: filled", "0.92 (×2): filled", "1.08: filled"]}, "charge_correction_eV": 0.56, "nearest_atoms": ["Ti 0.65 -0.37 1.72", "S 2.88 0.41 1.15", "S 1.08 -2.70 1.15", "Zr -2.60 1.50 -0.32", "Zr -0.65 -1.77 -0.66", "Zr 1.21 1.45 -0.66", "Zr 3.02 -1.75 -0.28", "S 1.15 3.35 1.11", "S -2.32 -2.67 1.11", "S -4.19 0.36 1.26", "S -2.41 3.44 1.26", "S 1.30 -0.75 -1.94", "S -2.56 -0.63 -1.75", "S -0.74 2.53 -1.75"], "next_states_found": [{"higher_by_eV": {"HSE06": 0.04}, "net_spin_μB": 1, "structure": "One Ti lies 1.41 Å from the sheet's middle plane, with 3 S at 2.36 (×2) and 2.54 Å and 3 Zr at 2.92 (×2) and 3.01 Å. A site of S is empty, and around it Zr–Zr is 4.01 (×2) and 4.43 Å, against 3.68 Å in the perfect sheet. The sheet bends by 0.3 Å across the cell."}, {"higher_by_eV": {"HSE06": 0.09}, "net_spin_μB": 1, "structure": "One Ti lies 0.73 Å beyond the sheet's outer plane of atoms, bridging two atoms, with 2 S at 2.40 Å and 3 Zr at 3.15 (×2) and 3.45 Å. A site of S is empty, and around it Zr–Zr is 3.76 and 3.92 (×2) Å, against 3.68 Å in the perfect sheet. The sheet bends by 0.3 Å across the cell."}]}, {"charge": 0, "method": "HSE06", "net_spin_μB": 2, "structure": "One Ti lies 0.60 Å beyond the sheet's outer plane of atoms, bridging two atoms, with 2 S at 2.41 Å and 3 Zr at 3.00 (×2) and 3.32 Å. A site of S is empty, and around it Zr–Zr is 3.63 and 3.81 (×2) Å, against 3.68 Å in the perfect sheet. The sheet bends by 0.3 Å across the cell.", "largest_moments_μB": ["Ti 1.80", "Zr 0.13", "Zr 0.13", "Zr -0.07"], "Bader_charges_e": ["Ti +0.77"], "one_electron_levels_in_the_gap_eV": {"HSE06": ["0.40: up, filled, 41% on Ti, 30% on Zr, 29% on S", "0.60: up, filled, 55% on Ti, 22% on S, 22% on Zr", "1.00: up, filled, 54% on Ti, 24% on S, 22% on Zr", "1.20: up, filled, 42% on Ti, 30% on S, 28% on Zr", "1.05: down, filled, 48% on Zr, 27% on S, 25% on Ti", "1.68: down, filled, 56% on Zr, 37% on S, 6% on Ti"], "r²SCAN+rVV10 with spin–orbit coupling": ["0.37: filled", "0.57: filled", "0.89 (×2): filled", "1.06: filled", "1.40: filled"]}, "nearest_atoms": ["Ti 0.66 -0.38 1.75", "S 1.06 -2.70 1.21", "S 2.87 0.44 1.21", "Zr -2.61 1.51 -0.26", "Zr -0.64 -1.73 -0.59", "Zr 1.18 1.42 -0.59", "Zr 2.97 -1.71 -0.24", "S 1.14 3.37 1.15", "S -2.35 -2.67 1.15", "S -2.43 3.46 1.31", "S -4.22 0.37 1.31", "S 1.29 -0.74 -1.95", "S -0.76 2.53 -1.69", "S -2.57 -0.61 -1.69"], "next_states_found": [{"higher_by_eV": {"HSE06": 0.1}, "net_spin_μB": 2, "structure": "One Ti lies 1.39 Å from the sheet's middle plane, with 3 S at 2.36 (×2) and 2.53 Å and 3 Zr at 2.91 (×2) and 3.00 Å. A site of S is empty, and around it Zr–Zr is 4.01 (×2) and 4.44 Å, against 3.68 Å in the perfect sheet. The sheet bends by 0.3 Å across the cell."}, {"higher_by_eV": {"HSE06": 0.26}, "net_spin_μB": 4, "structure": "One Ti lies 0.04 Å beyond the sheet's outer plane of atoms, with 3 S at 2.39 (×2) and 2.61 Å and 3 Zr at 2.95 (×2) and 3.02 Å. A site of S is empty, and around it Zr–Zr is 4.03 (×2) and 4.46 Å, against 3.68 Å in the perfect sheet. The sheet bends by 0.2 Å across the cell."}]}, {"charge": -1, "method": "HSE06", "net_spin_μB": 1, "structure": "One Ti lies 0.60 Å beyond the sheet's outer plane of atoms, bridging two atoms, with 2 S at 2.42 Å and 3 Zr at 2.93 (×2) and 3.28 Å. A site of S is empty, and around it Zr–Zr is 3.49 and 3.71 (×2) Å, against 3.68 Å in the perfect sheet. The sheet bends by 0.3 Å across the cell.", "largest_moments_μB": ["Ti 1.68", "Zr -0.12", "Zr -0.06", "Zr -0.06", "Zr -0.05"], "Bader_charges_e": ["Ti +0.69"], "one_electron_levels_in_the_gap_eV": {"HSE06": ["0.32: up, filled, 41% on Ti, 30% on Zr, 29% on S", "0.44: up, filled, 57% on Ti, 22% on S, 20% on Zr", "0.95: up, filled, 54% on Ti, 25% on S, 22% on Zr", "1.18: up, filled, 35% on Zr, 34% on Ti, 31% on S", "0.86: down, filled, 47% on Zr, 28% on S, 24% on Ti", "1.55: down, filled, 54% on Zr, 36% on S, 10% on Ti", "1.78: down, filled, 59% on Zr, 38% on S"]}, "charge_correction_eV": 0.32, "nearest_atoms": ["Ti 0.67 -0.38 1.77", "S 2.88 0.44 1.25", "S 1.06 -2.71 1.25", "Zr -2.54 1.46 -0.19", "Zr -0.59 -1.67 -0.53", "Zr 1.15 1.35 -0.54", "Zr 2.92 -1.68 -0.23", "S 1.15 3.37 1.19", "S -2.35 -2.68 1.19", "S -2.43 3.48 1.34", "S -4.22 0.37 1.34", "S -0.76 2.55 -1.67", "S -2.59 -0.62 -1.67", "S 1.30 -0.75 -2.00"]}, {"charge": -2, "method": "HSE06", "net_spin_μB": 0, "structure": "One Ti lies 0.60 Å beyond the sheet's outer plane of atoms, bridging two atoms, with 2 S at 2.39 Å and 3 Zr at 2.91 (×2) and 3.27 Å. A site of S is empty, and around it Zr–Zr is 3.48 and 3.70 (×2) Å, against 3.68 Å in the perfect sheet. The sheet bends by 0.3 Å across the cell.", "largest_moments_μB": ["Ti 1.48", "Zr -0.15", "Zr -0.14", "Zr -0.14", "Zr -0.12", "Zr -0.12", "Zr -0.05"], "Bader_charges_e": ["Ti +0.70"], "one_electron_levels_in_the_gap_eV": {"HSE06": ["0.46: up, filled, 45% on Ti, 30% on Zr, 24% on S", "0.63: up, filled, 61% on Ti, 21% on Zr, 19% on S", "1.08: up, filled, 49% on Ti, 27% on Zr, 24% on S", "1.30: up, filled, 39% on Zr, 32% on S, 28% on Ti", "0.91: down, filled, 49% on Zr, 26% on S, 25% on Ti", "1.52: down, filled, 54% on Zr, 35% on S, 11% on Ti", "1.73 (×2): down, filled, 58% on Zr, 35% on S, 7% on Ti"]}, "charge_correction_eV": 1.54, "nearest_atoms": ["Ti 0.68 -0.39 1.78", "S 1.05 -2.70 1.28", "S 2.86 0.44 1.27", "Zr -2.51 1.45 -0.20", "Zr -0.57 -1.68 -0.51", "Zr 1.17 1.33 -0.51", "Zr 2.91 -1.68 -0.22", "S 1.14 3.39 1.20", "S -2.37 -2.68 1.20", "S -2.44 3.47 1.34", "S -4.23 0.38 1.34", "S -0.75 2.56 -1.68", "S -2.59 -0.63 -1.68", "S 1.28 -0.74 -1.99"], "next_states_found": [{"higher_by_eV": {"HSE06": 0.17}, "net_spin_μB": 0, "structure": "One Ti lies 0.55 Å beyond the sheet's outer plane of atoms, bridging two atoms, with 2 S at 2.32 Å and 3 Zr at 2.85 (×2) and 3.14 Å. A site of S is empty, and around it Zr–Zr is 3.42 and 3.70 (×2) Å, against 3.68 Å in the perfect sheet. The sheet bends by 0.3 Å across the cell."}]}], "lowest_neutral_shapes_of_the_search": [{"method": "r²SCAN+rVV10, roughly, in the small cell", "above_the_lowest_eV": 0.0, "net_spin_μB": 2, "structure": "One Ti lies 1.42 Å from the sheet's middle plane, in a hollow, with 3 S at 2.34 (×2) and 2.51 Å and 3 Zr at 2.91 (×2) and 2.97 Å. A site of S is empty, and around it Zr–Zr is 3.97, 3.99 and 4.44 Å, against 3.68 Å in the perfect sheet."}, {"method": "r²SCAN+rVV10, roughly, in the small cell", "above_the_lowest_eV": 0.03, "net_spin_μB": 2, "structure": "One Ti lies 0.61 Å beyond the sheet's outer plane of atoms, bridging two atoms, with 2 S at 2.42 Å and 3 Zr at 3.00, 3.02 and 3.37 Å. A site of S is empty, and around it Zr–Zr is 3.69, 3.81 and 3.86 Å, against 3.68 Å in the perfect sheet."}, {"method": "r²SCAN+rVV10, roughly, in the small cell", "above_the_lowest_eV": 0.4, "net_spin_μB": 2, "structure": "One Ti lies 0.57 Å outwards and 1.19 Å sideways from a site of S, with 2 S at 2.51 and 2.53 Å and 3 Zr at 2.73, 3.53 and 3.61 Å. The sheet bends by 0.2 Å across the cell."}], "the_same_neutral_atoms_as_another_defect": {"lower_by_eV": {"HSE06": 1.07, "r²SCAN+rVV10": 1.07}, "method": "HSE06", "net_spin_μB": 0, "structure": "One Ti lies 0.83 Å beyond the sheet's outer plane of atoms, in line with a site of S on the sheet's far side along the normal, with 3 S at 2.30 Å and 3 Zr at 2.96 and 3.01 (×2) Å. A site of S is empty, and around it Zr–Zr is 4.23 and 4.28 (×2) Å, against 3.68 Å in the perfect sheet. The sheet bends by 0.2 Å across the cell."}, "run_times": ["r²SCAN+rVV10 single point in our DFT code (36 atoms): 11 s on 4 vCPUs (AMD EPYC).", "r²SCAN+rVV10 rough relaxations of the search, up to eight in turn, in our DFT code, 18 runs (36 atoms): 65 to 1,389 s each on 4 vCPUs (AMD EPYC 9755).", "relaxations with a learned potential, and not DFT (36 atoms): 7 s on one shared H100.", "r²SCAN+rVV10 single point in our DFT code, 5 runs (108 atoms): 29 to 183 s each on 16 vCPUs (AMD EPYC, AMD EPYC 9755).", "r²SCAN+rVV10 relaxation in our DFT code, 15 runs (108 atoms): 83 to 612 s each on 16 vCPUs (AMD EPYC 9755, Intel Xeon 6975P-C).", "HSE06 single point in our DFT code (108 atoms): 15 s on one H200.", "HSE06 relaxation in our DFT code, 15 runs (108 atoms): 14 to 32 s each on one H100.", "r²SCAN+rVV10 search for a lower electronic state in our DFT code, 7 runs (108 atoms): 342 to 944 s each on 16 vCPUs (AMD EPYC 9755, Intel Xeon 6975P-C).", "HSE06 search for a lower electronic state in our DFT code, 7 runs (108 atoms): 33 to 73 s each on one H100.", "screened hybrid single point in our DFT code (108 atoms): 24 s on one H100.", "screened hybrid single point with a search for a lower electronic state in our DFT code, 5 runs (108 atoms): 99 to 130 s each on one H100.", "rev-vdW-DF2 single point in our DFT code (108 atoms): 21 s on 16 vCPUs (AMD EPYC).", "rev-vdW-DF2 relaxation with a search for a lower electronic state in our DFT code, 5 runs (108 atoms): 291 to 664 s each on 16 vCPUs (AMD EPYC 9755).", "r²SCAN+rVV10 spin–orbit single point in our DFT code (108 atoms): 16 s on one H200.", "r²SCAN+rVV10 spin–orbit single point with a search for a lower electronic state in our DFT code, 3 runs (108 atoms): 33 to 67 s each on one H100."]}